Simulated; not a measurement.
{"formula": "Hf2ZrIrAu2Ga3", "space_group": "Amm2", "property": "Mössbauer parameters", "of": {"nucleus": "197Au"}, "method": {"name": "r²SCAN", "program": "dft", "known_error": "Those of linear gold(I) were 11 to 38% too small, and those of square-planar gold(III) up to 1.9 mm/s off, most of all where the measured one is near zero."}, "notes": ["Spin–orbit coupling is left out, which can move the gradients at and beside Hf, Ir and Au. In our tests it moved some heavy elements' by next to nothing, and Bi's in Bi₂Se₃ by over half.", "The line was fitted to shifts from −1.47 to +2.45 mm/s, so one outside that range may be further off."], "structure": {"cell": {"a": 4.018, "b": 11.807, "c": 6.767}, "sites": [["Hf", "4d", 0, 0.2014, 0], ["Zr", "2a", 0, 0, 0.3928], ["Ir", "2a", 0, 0, 0.8027], ["Au", "4e", 0.5, 0.1688, 0.2977], ["Ga", "2b", 0.5, 0, 0.0459], ["Ga", "4e", 0.5, 0.1216, 0.675]], "relaxed_in": "r²SCAN", "starting_structure": "a calculated one from the Open Quantum Materials Database"}, "values": {"sites": {"Au": {"isomer_shift_mm_per_s": null, "quadrupole_splitting_mm_per_s": -0.91, "Vzz_1e21_V_per_m2": -8.51, "asymmetry": 0.19, "Vzz_axis": "along a"}}}, "ground_state": {"method": "r²SCAN", "program": "dft", "energy_above_hull_meV_per_atom": 17, "magnetic_order": "none"}, "notes_on_the_results": {"notes": ["The parameters are for atoms at rest. Velocities are for the γ ray of 77.3 keV. The splitting has the sign of eQVzz, for the ground level's tabulated quadrupole moment Q of +547 mb (Stone, IAEA, INDC(NDS)-0833, 2021).", "At Au the isomer shift comes out as +5.65 mm/s.", "By Löwdin's projections in the DFT code, Au's d orbitals hold 9.42 electrons, and dxy + dx²−y² − (dxz + dyz)/2 − dz² is +0.01, with z along the axis of Vzz. These counts move charge from anions to cations, so they compare only between sites with like neighbours, and to about 0.03 electron. A positive imbalance makes Vzz more positive, but uneven p orbitals, which aren't counted, often outweigh it.", "The isomer shift is against a source in Pt, from the density at the nucleus by a straight line that is fitted to the measured shifts of 12 sites. It misses those by nearly a fifth of their range, so the shift isn't given as a value."]}, "run_times": {"this_property": ["r²SCAN single point with electric field gradients (9 atoms, 2,496 k-points): 2.0 min on 16 vCPUs (Intel Xeon).", "r²SCAN single point with electric field gradients on a coarser k-mesh as a check (9 atoms, 1,152 k-points): 2.8 min on 4 vCPUs (Intel Xeon).", "r²SCAN single point (9 atoms, 540 k-points): 72 s on 4 vCPUs (AMD EPYC).", "Together these used 48 vCPU-minutes."]}}